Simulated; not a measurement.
{"formula": "Sr2CdGe2OS6", "space_group": "P-42_1m", "property": "relaxed structure and ground state", "method": {"name": "optB88-vdW", "program": "VASP 6.6.1", "in_general": "The crystal is relaxed with density functional theory in VASP, a plane-wave PAW code, using optB88-vdW, a nonlocal van der Waals functional, with spin. DFT starts from a learned potential's guess (PET-MAD or PET-OMat) where that lies near the starting structure, and from the starting structure too where the guess goes far. A few collinear magnetic orders are tried wherever a moment survives, and the relaxation keeps the starting symmetry unless such an order lowers it. All this is at 0 K, for perfectly ordered crystals, without zero-point energy, spin–orbit coupling or a Hubbard U. VASP gives the energies, forces and stresses, and our own optimiser moves the atoms and the cell, with the stress corrected for the finite cutoff."}, "values": {"volume_Å3_per_atom": 24.29, "density_g_per_cm3": 3.65, "formation_energy_eV_per_atom": -1.337, "band_gap_eV": 2.2, "least_direct_gap_eV": 2.28, "magnetic_order": "none"}, "structure": {"cell": {"a": 9.674, "c": 6.229}, "sites": [["Sr", "4e", 0.154, 0.654, 0.4882], ["Cd", "2a", 0, 0, 0], ["Ge", "4e", 0.3748, 0.8748, 0.0965], ["O", "2c", 0, 0.5, 0.7804], ["S", "4e", 0.3655, 0.8655, 0.7476], ["S", "8f", 0.0632, 0.1823, 0.7284]], "relaxed_in": "optB88-vdW", "starting_structure": "a measured one from the Crystallography Open Database", "before_relaxation": {"space_group": "P-42_1m", "cell": {"a": 9.608, "c": 6.208}, "sites": [["Sr", "4e", 0.1563, 0.6563, 0.4885], ["Cd", "2a", 0, 0, 0], ["Ge", "4e", 0.3757, 0.8757, 0.0952], ["O", "2c", 0, 0.5, 0.7896], ["S", "4e", 0.3658, 0.8658, 0.75], ["S", "8f", 0.0624, 0.1842, 0.734]]}}, "measured": ["The calculation began from the structure of COD 7245028 (Tian et al., RSC Advances, 2022, doi:10.1039/D2RA02605H)."], "notes_on_the_results": {"notes": ["Relaxed Sr₂CdGe₂OS₆: space group P-42_1m, 24 atoms in the primitive cell, 24.29 Å³ per atom, 3.65 g/cm³", "Neighbours: Sr has 1 O at 2.78 Å and 7 S at 3.03 to 3.32 Å. Cd has 4 S at 2.52 Å [CdS₄ tetrahedron, angles 96 to 117°]. Ge has 1 O at 1.88 Å and 3 S (1 at 2.18 and 2 at 2.24 Å) [GeOS₃ tetrahedron, angles 99 to 118°]. O has 2 Ge at 1.88 Å (132° apart) and 2 Sr at 2.78 Å. S1 has 1 Ge at 2.18 Å and 3 Sr (2 at 3.16 and 1 at 3.32 Å). S2 has 1 Ge at 2.24 Å, 1 Cd at 2.52 Å (Ge–S–Cd 109°) and 2 Sr at 3.03 and 3.06 Å. The shortest Ge–Ge distance is 3.42 Å, Sr–Ge 3.75 Å and Cd–Ge 3.87 Å.", "Formation energy: −1.337 eV per atom, from fcc Sr (space group Fm-3m), hcp Cd (space group P6_3/mmc), Ge (space group Fd-3m), O₂ molecules and orthorhombic S₈ (space group Fddd).", "Magnetism: no moments survive from a start with parallel spins.", "Band gap (optB88-vdW): 2.20 eV, indirect, from Z to Γ. The least direct gap is 2.28 eV, at Γ."]}, "run_times": {"this_calculation": ["The learned potential PET-MAD, first guess at the structure, which DFT may not use (24 atoms): 12 s on 4 vCPUs (AMD EPYC).", "VASP, optB88-vdW single point, 2 runs (24 atoms): 89 s (8 k-points, spin-polarised, light settings) and 2.0 min (45 k-points) on 32 vCPUs (AMD EPYC).", "The learned potential PET-OMat, finite-difference Hessian to precondition DFT's relaxation (24 atoms): 9 s on 4 vCPUs (AMD EPYC).", "VASP, optB88-vdW relaxation (24 atoms, 8 k-points, 3 steps): 3.8 min on 32 vCPUs (Intel Xeon).", "VASP, optB88-vdW single point with band energies (24 atoms, 16 k-points, bands at 59 k-points): 7.9 min on 32 vCPUs (AMD EPYC).", "Together these used 8.1 vCPU-hours."]}}